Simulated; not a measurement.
{"formula": "C14H32Cl8Fe2N4O6", "space_group": "P-1", "property": "refractive index and optical absorption", "method": {"name": "r²SCAN+rVV10 by independent particles, moved to HSE06's gap, without excitons, local fields, phonons or spin–orbit coupling", "program": "dft", "known_error": "We have no test on magnets, and in our tests on 54 other crystals with direct gaps over 1.2 eV, it missed the refractive index measured below the gap by 3% on average."}, "notes": ["In a magnet one shift for all transitions is crude, and those within an ion's own shell, which colour many such crystals, are missing.", "The onsets share the error of HSE06's gap. In our tests on 44 magnetic insulators of 3d metals, HSE06 missed the measured gap, mostly an edge of absorption, by 0.7 eV on average, and was usually too wide.", "The remaining notes are on the crystal's structure and ground state.", "Without a U, the gap in r²SCAN+rVV10 of a compound with moments on an open d shell can be several times too narrow.", "r²SCAN+rVV10 can choose the wrong magnetic order, or give one to a crystal that really has none."], "caution": "Some of these results are doubtful; see the notes after them.", "structure": {"cell": {"a": 7.321, "b": 8.849, "c": 10.93, "alpha": 78.7, "beta": 76.2, "gamma": 88.97}, "sites": [["N", "2i", 0.0934, 0.2463, 0.3609], ["N", "2i", 0.1925, 0.2131, 0.1344], ["H", "2i", -0.0144, 0.2306, 0.6756], ["H", "2i", -0.0258, 0.4491, 0.2852], ["H", "2i", -0.0078, 0.031, 0.1726], ["H", "2i", 0.0465, 0.255, 0.4581], ["H", "2i", 0.1171, 0.4402, 0.0704], ["H", "2i", 0.0957, 0.7803, 0.8604], ["H", "2i", 0.0517, 0.9643, 0.6088], ["H", "2i", 0.1889, 0.7273, 0.3796], ["H", "2i", 0.189, 0.7983, 0.6375], ["H", "2i", 0.2055, 0.4735, 0.3055], ["H", "2i", 0.2615, 0.0619, 0.4163], ["H", "2i", 0.2367, 0.2009, 0.0401], ["H", "2i", 0.3447, 0.4216, 0.1019], ["H", "2i", 0.3073, 0.0066, 0.2096], ["H", "2i", 0.3818, 0.243, 0.3552], ["H", "2i", 0.4669, 0.1677, 0.1559], ["Fe", "2i", 0.3658, 0.3169, 0.7435], ["C", "2i", 0.0037, 0.8522, 0.8101], ["C", "2i", 0.053, 0.8495, 0.6663], ["C", "2i", 0.1138, 0.4016, 0.2743], ["C", "2i", 0.1981, 0.3818, 0.1362], ["C", "2i", 0.2763, 0.1661, 0.3427], ["C", "2i", 0.3246, 0.1288, 0.2081], ["C", "2i", 0.3989, 0.5102, 0.4923], ["O", "2i", 0.0768, 0.7897, 0.3891], ["O", "2i", 0.2704, 0.4368, 0.5784], ["O", "2i", 0.3804, 0.6003, 0.3918], ["Cl", "2i", 0.0599, 0.2526, 0.8636], ["Cl", "2i", 0.3465, 0.5669, 0.7989], ["Cl", "2i", 0.3891, 0.1007, 0.6492], ["Cl", "2i", 0.4628, 0.7732, 0.1091]], "relaxed_in": "r²SCAN+rVV10", "starting_structure": "a measured one from the Crystallography Open Database"}, "values": {"refractive_index_at_long_wavelengths": 1.68, "electronic_permittivity": 2.83, "refractive_index_at_589_nm": 1.72, "refractive_index_at_589_nm_by_polarisation": {"nearly perpendicular to the bc plane": 1.7, "at 13° from c": 1.72, "at 24° from b": 1.73}, "birefringence_at_long_wavelengths": 0.026, "birefringence_at_589_nm": 0.031, "abbe_number": 26, "onset_of_direct_absorption_at_1_per_μm_eV": 3.44, "onset_above_band_gap_eV": 0.03, "onset_of_direct_absorption_at_10_per_μm_eV": 3.99, "direct_absorption_at_589_nm_per_μm": 0, "efficiency_of_an_ideal_solar_cell_0.5_μm_thick_by_direct_absorption_percent": 0.6}, "ground_state": {"method": "r²SCAN+rVV10", "program": "dft", "energy_above_hull_meV_per_atom": 143, "magnetic_order": "antiferromagnetic"}, "notes_on_the_results": {"notes": ["Every transition is moved up by 1.64 eV, which makes the least direct gap 3.42 eV, as in HSE06. That is also its band gap, to within 0.02 eV.", "The transition across r²SCAN+rVV10's least direct gap is forbidden or nearly so: its Kane energy 2|p|²/m is under 0.01 eV. No transition at that point up to 3.0 eV higher has a mean Kane energy of 1 eV.", "Some polarisation reaches 1 per μm at 3.43 eV, but from 3.52 to 3.75 eV none does, and only at 3.94 eV do they all. The first polarisation lies at 44° from c and the last at 47° from a, 87° apart. In between, the strongest absorption falls back to 0.00 per μm, at 3.66 eV.", "Up to 10 eV, the mean ε₂, smoothed by 0.1 eV, has 5 peaks, of which the lowest in energy and the most prominent are 1.7 at 4.3 eV, 0.95 at 4.8 eV, 1.3 at 6.7 eV and 0.66 at 7.8 eV.", "A weaker band lies below the main absorption, and the onset at 1 per μm may be either's.", "The remaining notes are on the crystal's structure and ground state.", "Its volume ends 5% smaller than in the measured structure from which it began. The calculation leaves out thermal and zero-point expansion."]}, "run_times": {"this_property": ["HSE06 single point with band energies (132 atoms, 4 k-points, bands at 6 k-points, spin-polarised): 2.9 min on 32 vCPUs (Intel Xeon).", "r²SCAN+rVV10 single point with independent-particle optics (132 atoms, 36 k-points, 18-point k-mesh for the optics, 574 bands, k·p interpolation between the k-points, spin-polarised): 3.5 min on 16 vCPUs (AMD EPYC).", "r²SCAN+rVV10 single point with independent-particle optics (132 atoms, 36 k-points, 1 k-point for the optics, 191 empty bands, spin-polarised): 4.4 min on 16 vCPUs (AMD EPYC).", "Together these used 3.7 vCPU-hours."]}}